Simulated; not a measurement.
{"formula": "MnRh4Zn2Ge", "space_group": "P4/mmm", "property": "altermagnetism and spin splitting", "method": {"name": "r²SCAN", "program": "dft", "known_error": "Its classing of a given order agreed with a second analysis for all 137 antiferromagnets in our tests, so it is as sure as the calculated order and structure."}, "notes": ["In the calculated order, spins are opposed in half of the Mn–Mn pairs at 4.23 Å and in all at 5.98 Å. The real crystal's pattern can be another.", "The remaining notes are on the crystal's structure and ground state.", "r²SCAN can give a metal moments that are too large, or that the real one lacks, and can choose the wrong order."], "structure": {"cell": {"a": 4.232, "c": 6.03}, "sites": [["Mn", "1a", 0, 0, 0], ["Rh", "4i", 0, 0.5, 0.2586], ["Zn", "1b", 0, 0, 0.5], ["Zn", "1c", 0.5, 0.5, 0], ["Ge", "1d", 0.5, 0.5, 0.5]], "relaxed_in": "r²SCAN", "starting_structure": "a calculated one from the Open Quantum Materials Database"}, "values": {"is_altermagnet": false, "largest_spin_moment_within_a_sphere_μB": 3.94}, "ground_state": {"method": "r²SCAN", "program": "dft", "energy_above_hull_meV_per_atom": 10, "magnetic_order": "antiferromagnetic"}, "notes_on_the_results": {"notes": ["It isn't an altermagnet, since a translation takes one spin's atoms to the other's, which makes the two spins' bands the same at every k-point. None of the orders that were searched is one."]}}